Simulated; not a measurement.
{"title": "Selective deposition: a molecule's loss from a full layer of SiMe₃(NMe₂) [(dimethylamino)trimethylsilane] on amorphous InGaZnO₄ with 6.9 OH per nm², by heat", "notation": "A star marks what is bound to the surface. Where an atom or a bond is called the face's, it may be the layer's.", "scope": "Only a few sorts of loss were searched, and “the by-product” is whatever leaves the layer. The molecule's going back as it came isn't among them. A step that takes a proton of the face's was tried only for a molecule with one nearby. No other isomer of what leaves was searched.", "series": [{"series": "Selective deposition: a molecule's loss from a layer of SiMe₃(NMe₂) [(dimethylamino)trimethylsilane] on each surface, by heat", "what_changes": "the surface"}, {"series": "Selective deposition: a molecule's loss from a layer of each inhibitor on amorphous InGaZnO₄ with 6.9 OH per nm², by heat", "what_changes": "the inhibitor"}], "method": {"slab": "The slab was cut from a glass that the learned potential PET-MAD-S 1.6 quenched from the melt, and that r²SCAN+rVV10 relaxed to zero stress. Its lower part is held, and carries three split water molecules. That potential placed the water, and annealed the slab, and r²SCAN+rVV10 then chose among several forms. It carries a layer of SiC₃H₉ from SiMe₃(NMe₂), held by Si–O bonds, in place of some of the face's H (SiMe₃(NMe₂) + H* → SiC₃H₉* + C₂H₇N), with 4 in the cell, or 3.4 per nm². Learned potentials proposed that packing, and it's full by our own criterion. For each sort of loss up to three molecules were tried, from the half that the potential finds better held (or the nearest pairs, for a disulfide), and the easiest is given. A weaker one may go sooner, and the last ones later. For this record DFT relaxed all but the 49 held atoms of the slab's 153 (Ga₁₂In₁₂Zn₁₂Si₄C₁₂H₄₆O₅₅), in a periodic cell of 10.83 by 10.76 Å at 88° (1.16 nm²) that is 30 Å high.", "dft": "Plane-wave PAW DFT, with a cutoff of 540 eV (around which the plane waves fade out), the Γ point alone, Gaussian smearing of 0.01 eV and a dipole correction. Each gas is one molecule in a box, at the same cutoff. Structures were converged on r²SCAN+rVV10's own forces, to 0.03 eV/Å unless a doubt says otherwise, by our optimiser, in which a learned potential only chooses the next point. Each energy is then a single point with a search for lower electronic states, magnetic ones included. The values in HSE06-D3(BJ), optB88-vdW, rev-vdW-DF2 and ωB97M-V are such single points on r²SCAN+rVV10's structures, and not those methods' own minima or saddles.", "search_for_reactions": "The sorts of reaction were chosen by rule, from the molecule's groups and the face's sites. Each was searched with the potential PET-MAD (PET-MAD-S 1.6, learned from r²SCAN without spin), with D3(BJ) added, from many conformers at a few sites of each kind, by climbing from half-made bonds and by driving them. DFT followed the likeliest paths of the likeliest sorts, going by their tops and by how firmly their products are held. A product is its own path's, and a lower one may lie at another site. A saddle has a negative curvature in DFT, and was followed down on both sides. No barrier was searched for between the layer and a path's own start. A lower path, or another reaction altogether, may exist.", "warnings": "The optimiser's points go through the program's interface for dynamics, which can warn of a trajectory's energy whenever the search jumps to an unrelated structure. A real change of electronic state at a given structure shows against its single point, and is then listed as a doubt.", "states": "All of these are r²SCAN+rVV10's, unless a key names another method. An atom's number is its place in the cell, and a bonded neighbour is any atom within about 1.3 times the sum of the covalent radii, which at a saddle can be a mere contact. Energies count from the surface before the step, with any arriving gas far away. An imaginary wavenumber is from DFT's curvature along a direction that the optimiser's model gave, so its size is a lower limit. A slab's gap and edges are those of the whole thin slab at its k-points, surface states and underside included, so they aren't the material's own. Where a molecule has no bound empty level, its LUMO is a state of its box. The dipole is the whole cell's, and is positive where its positive end is on top. Lists of vibrations hold the other atoms still, and so can give a smaller imaginary one. Positions are those of the molecule and the atoms that hold it, with the vacuum along +z."}, "known_errors": ["This method's transition states missed our check against measurements: r²SCAN+rVV10 put 18 of 19, mostly of small molecules on silicon and metals, lower against the gas than experiments do, and was off by 0.38 eV on average (76% of their mean size, or 3.7 decades in a rate at 250 °C), and rev-vdW-DF2 by 0.30 eV (59%). A second check judged r²SCAN+rVV10's mean errors by pass marks that we fixed beforehand. Its measurements are mostly of small molecules, and its desorptions mostly of weakly bound ones, near 200 K. The 55 free-energy barriers to desorption from metals were 22% off, mostly too high, which passes, but is no better than guessing one value for all (rev-vdW-DF2 was 30% off, mostly too low, and misses). Without Au and Ag r²SCAN+rVV10's error is 32%, which would miss. The 31 on bare oxides and graphite were 18% off, which passes (rev-vdW-DF2 was 29% off, and misses). The 20 prefactors of desorption were 1.5 decades off, mostly too high, which only just passes, but is no better than guessing one value for all. The 16 free-energy barriers to a first reaction on metals were 26% off, mostly too low, which misses (rev-vdW-DF2 was 26% off, mostly too low, and misses). The 14 free-energy barriers to a layer's decomposition on metals were 51% off, mostly too high, which misses, and is no better than guessing one value for all (rev-vdW-DF2 was 50% off, and misses). The worst was four times too high, in a perfect layer that left its fragments no free site, and 3 more layers gave no value. The 10 chances that a precursor reacts at a collision were 4.2 decades off, too high in 8, which misses, and is no better than guessing one value for all (rev-vdW-DF2 was 4.0 decades off, too high in 8, and misses). About half of those references are our estimates from the dose that saturates a face, whereas the calculation is for its best site. The 12 chances that H₂ or CH₄ reacts at a collision with a metal were 1.6 decades off, too high in 12, which passes (rev-vdW-DF2 was 1.0 decades off, too high in 10, and passes). The 43 full layers' densities were 27% off, which misses. On metals the outcome was right for 42 of 43 molecules that react on heating, and 18 of 27 that leave whole, which misses. Another 5 of its slowest cases hadn't ended. No rate was checked for a precursor of Mo, Ru or Hf, on a native oxide, or for any precursor on a layer.", "Outside the rates, energies are electronic ones, extrapolated to no smearing, with no zero-point, thermal or entropy terms and no spin–orbit coupling. They hold for this slab and coverage, and the slab's size wasn't varied for this case.", "The layer is one small, perfect patch, and its neighbours' rearranging adds noise to every energy. A molecule beside a gap, a step or an earlier loss may go much sooner. One that has made further bonds to the face or to its neighbours, which this layer leaves out, may go much later.", "These are calculated steps on ideal slabs, and no forecast of whether or where a film grows, even where the methods agree. A rule that we built on such steps called 22 of 50 published cases of selective deposition rightly (44%), where always saying “no selectivity” gets 25.", "The InGaZnO₄ slab isn't in its lowest form. The values here count from the slab as it was prepared, unless they say otherwise."], "doubts": ["This is one patch of 1.2 nm² of one glass, whose sites differ from each other and from other patches'.", "Some of these results are doubtful; see the notes after them."], "reactions": [{"sort": "leaving with a proton of the face's", "equation": "C₃H₉OSi* + H* → C₃H₁₀OSi", "reacting_bonds": {"where_the_path's_search_began": "with the proton of an OH bonded to one Ga and one In, for the first molecule that was tried", "bonds_to_form": ["H101–O82"], "bonds_to_break": ["O76–H101"], "bonds_free_to_break_or_stay": ["O82–In63", "O82–Ga84"]}, "outcome": "One saddle was found on the path.", "doubts": ["Some of these results are doubtful; see the notes after them."], "values": [{"quantity": "energy of the highest saddle, from the surface before it", "eV": {"r²SCAN+rVV10": 1.59, "HSE06-D3(BJ)": 1.55, "optB88-vdW": 1.33, "rev-vdW-DF2": 1.31, "ωB97M-V": 1.59}, "agreement": "The slab's 5 methods with dispersion agree on the sign, and span 0.28 eV, or 18% of r²SCAN+rVV10's value."}, {"quantity": "reaction energy with all the products on the surface, from the surface before it", "eV": {"r²SCAN+rVV10": 1.4, "HSE06-D3(BJ)": 1.39, "optB88-vdW": 1.14, "rev-vdW-DF2": 1.13, "ωB97M-V": 1.39}, "agreement": "The slab's 5 methods with dispersion agree on the sign, and span 0.27 eV, or 19% of r²SCAN+rVV10's value."}, {"quantity": "reaction energy with the by-product in the gas, from the surface before it", "eV": {"r²SCAN+rVV10": 2.88, "HSE06-D3(BJ)": 2.87, "optB88-vdW": 2.71, "rev-vdW-DF2": 2.42, "ωB97M-V": 2.98}, "agreement": "The slab's 5 methods with dispersion agree on the sign, and span 0.56 eV, or 19% of r²SCAN+rVV10's value."}, {"quantity": "desorption energy of the by-product, which includes the surface's relaxation afterwards, with no barrier searched for", "eV": {"r²SCAN+rVV10": 1.48, "HSE06-D3(BJ)": 1.49, "optB88-vdW": 1.58, "rev-vdW-DF2": 1.3, "ωB97M-V": 1.59}, "agreement": "The slab's 5 methods with dispersion agree on the sign, and span 0.29 eV, or 20% of r²SCAN+rVV10's value."}], "states": [{"state": "the path's start", "is": "a minimum", "energy_eV": 0.02, "lengths_Å": {"H101–O82": 2.74, "O76–H101": 0.96, "O82–In63": 2.11, "O82–Ga84": 1.95}}, {"state": "the saddle", "is": "a saddle", "energy_eV": 1.59, "lengths_Å": {"H101–O82": 0.97, "O76–H101": 2.71, "O82–In63": 2.29, "O82–Ga84": 3.08}, "angles_deg": {"O76–H101–O82": 94, "In63–O82–H101": 98, "Ga84–O82–H101": 58}, "imaginary_wavenumber_per_cm": 188, "bonded_neighbours_Å": {"In63": "O76 2.01, O68 2.08, O97 2.12, O72 2.22, O82 2.29", "O76": "Ga65 1.79, In63 2.01", "O82": "H101 0.97, Si128 1.72, In63 2.29", "Ga84": "O72 1.82, O99 1.87, O69 1.89, O79 1.90", "H101": "O82 0.97"}, "bader_charges_e": {"In63": 1.95, "O76": -1.26, "O82": -1.41, "Ga84": 1.91, "H101": 0.6}, "gap_eV": {"r²SCAN+rVV10": 1.87, "HSE06-D3(BJ)": 3.0}, "dipole_e_Å": -0.22}, {"state": "the path's end", "is": "a minimum", "energy_eV": 1.4, "lengths_Å": {"H101–O82": 0.99, "O76–H101": 3.64, "O82–In63": 2.29, "O82–Ga84": 3.14}, "bonded_neighbours_Å": {"In63": "O76 2.02, O68 2.10, O97 2.13, O72 2.22, O82 2.29", "O76": "Ga65 1.79, In63 2.02", "O82": "H101 0.99, Si128 1.71, In63 2.29", "Ga84": "O72 1.82, O99 1.86, O79 1.90, O69 1.91", "H101": "O82 0.99"}, "bader_charges_e": {"In63": 1.96, "O76": -1.26, "O82": -1.45, "Ga84": 1.92, "H101": 0.62}, "gap_eV": {"r²SCAN+rVV10": 1.84, "HSE06-D3(BJ)": 2.97}, "dipole_e_Å": -0.27}, {"state": "the surface after the step", "is": "a minimum", "bonded_neighbours_Å": {"In63": "O76 1.99, O68 2.06, O97 2.08, O72 2.15", "O76": "Ga65 1.79, In63 1.99", "Ga84": "O72 1.82, O69 1.87, O99 1.88, O79 1.91"}, "bader_charges_e": {"In63": 1.87, "O76": -1.23, "Ga84": 1.92}, "gap_eV": {"r²SCAN+rVV10": 1.91, "HSE06-D3(BJ)": 3.02}, "band_edges_from_the_vacuum_eV": {"r²SCAN+rVV10": {"highest_filled": -6.27, "lowest_empty": -4.36}, "HSE06-D3(BJ)": {"highest_filled": -7.08, "lowest_empty": -4.07}}, "dipole_e_Å": -0.59}, {"state": "the leaving gas", "is": "a molecule of SiC₃H₁₀O", "lengths_Å": {"H101–O82": 0.96}, "bonded_neighbours_Å": {"O82": "H101 0.96, Si128 1.66", "H101": "O82 0.96"}, "bader_charges_e": {"O82": -1.43, "H101": 0.58}, "homo_lumo_gap_eV": {"r²SCAN+rVV10": 6.59, "HSE06-D3(BJ)": 6.98}}], "vibrations_at_its_top": {"method": "r²SCAN+rVV10, harmonic, with imaginary wavenumbers written as negative", "moving_atoms": "C3H10GaO2Si", "zero_point_energy_less_the_reactants_eV": -0.02, "wavenumbers_per_cm": [3723, 3130, 3109, 3102, 3100, 3095, 3086, 3018, 3015, 3012, 1461, 1451, 1446, 1444, 1442, 1433, 1283, 1275, 1268, 1126, 866, 859, 857, 768, 758, 731, 701, 696, 681, 675, 620, 466, 366, 341, 312, 294, 255, 235, 224, 215, 205, 194, 170, 163, 150, 126, 89, 75, 61, 51, -197]}, "positions_Å": {"the saddle": "In63 1.80 2.58 16.11; Ga65 4.66 3.28 14.86; O68 1.61 1.34 14.45; O69 -0.24 6.56 16.79; O72 1.03 4.09 14.67; O76 3.60 3.47 16.28; O79 -1.79 5.01 15.42; O82 1.11 4.02 17.74; Ga84 0.03 5.49 15.26; O97 1.42 0.71 17.02; O99 1.06 6.74 14.32; H101 1.52 4.82 17.40; Si128 1.11 4.16 19.46; C129 -0.58 3.75 20.09; H130 -1.36 4.27 19.52; H131 -0.78 2.68 20.07; H132 -0.66 4.08 21.13; C133 2.40 2.99 20.10; H134 2.28 2.82 21.17; H135 3.41 3.36 19.92; H136 2.32 2.01 19.60; C137 1.54 5.94 19.76; H138 1.63 6.16 20.82; H139 0.78 6.59 19.33; H140 2.50 6.20 19.29", "the surface after the step": "In63 1.89 2.52 16.02; Ga65 4.68 3.30 14.86; O68 1.59 1.27 14.42; O69 -0.29 6.57 16.86; O72 0.99 4.03 14.79; O76 3.62 3.48 16.29; O79 -1.78 5.00 15.45; Ga84 0.07 5.47 15.40; O97 1.40 0.77 17.03; O99 1.10 6.67 14.39"}, "notes_on_the_results": {"doubts": ["At the saddle none of the step's own bonds is clearly forming or breaking: each is either well beyond a bond's length or little changed by the unstable mode, in which H101 moves most. So it's either a very loose saddle or that of another motion on the way, such as a group's turning. Values that rest on it are this path's, and a better path may lie lower."]}}], "rates": {"about": "Rates are by transition-state theory, from each named method's energies on r²SCAN+rVV10's structures, with a value for each temperature. The spread is the range of the methods' logarithms. rev-vdW-DF2 and optB88-vdW are close kin, so their agreement shows little. Gases are ideal, with their translation, rigid rotation, symmetry number and spin. Calculated vibrations are r²SCAN+rVV10's harmonic ones, of the whole molecule and of the surface's light atoms that it engages. A small imaginary one counts as real, and any under 50 cm⁻¹ is raised to that. Every site is taken to cover 0.2 nm², to match the calculated one, to ignore its neighbours and to trap each molecule that strikes it while it's empty. Desorption follows from that by detailed balance. “At once” marks a constant over kT/h, about 10¹³ s⁻¹, where this theory fails and no spread is given. A reaction's rate is how fast an unreacted site is converted for good, if that were its only reaction. A layer's group that leaves as a molecule counts as lost only once it's in the gas. Tunnelling, other conformers and a weakly bound molecule's free gliding are left out, so the spread isn't the whole error. These are single steps on an ideal face, and not rates of growth.", "celsius": [150, 250, 350, 450], "reactions": [{"equation": "C₃H₉OSi* + H* → C₃H₁₀OSi", "vibrations": "calculated", "over_its_transition_state": {"log10_prefactor_per_second_at_250_C": 13.4, "arrhenius_activation_energy_eV_at_250_C": {"r²SCAN+rVV10": 1.59, "rev-vdW-DF2": 1.31, "optB88-vdW": 1.33, "HSE06-D3(BJ)": 1.55, "ωB97M-V": 1.59}, "log10_rate_constant_per_second": {"r²SCAN+rVV10": [-5.5, -1.9, 0.6, 2.3], "rev-vdW-DF2": [-2.2, 0.8, 2.8, 4.3], "optB88-vdW": [-2.4, 0.6, 2.7, 4.2], "HSE06-D3(BJ)": [-5.1, -1.6, 0.8, 2.6], "ωB97M-V": [-5.6, -1.9, 0.5, 2.3], "spread": [3.4, 2.7, 2.3, 2.0]}}, "log10_reverse_rate_constant_per_second": {"r²SCAN+rVV10": [10.4, 10.9, 11.2, 11.4], "rev-vdW-DF2": [10.4, 10.9, 11.2, 11.4], "optB88-vdW": [10.4, 10.9, 11.2, 11.4], "HSE06-D3(BJ)": [10.6, 11.1, 11.3, 11.5], "ωB97M-V": [10.3, 10.7, 11.1, 11.3], "spread": [0.3, 0.4, 0.2, 0.2]}, "desorption_of_its_by_product": {"log10_prefactor_per_second_at_250_C": 18.0, "arrhenius_activation_energy_eV_at_250_C": {"r²SCAN+rVV10": 1.38, "rev-vdW-DF2": 1.19, "optB88-vdW": 1.47, "HSE06-D3(BJ)": 1.38, "ωB97M-V": 1.48}, "log10_rate_constant_per_second": {"r²SCAN+rVV10": [1.5, 4.7, 6.8, 8.3], "rev-vdW-DF2": [3.8, 6.5, 8.3, 9.6], "optB88-vdW": [0.4, 3.8, 6.1, 7.7], "HSE06-D3(BJ)": [1.5, 4.7, 6.8, 8.3], "ωB97M-V": [0.3, 3.7, 6.0, 7.6], "spread": [3.5, 2.8, 2.3, 2.0]}}, "log10_rate_per_site_per_second": {"r²SCAN+rVV10": [-14.4, -8.1, -3.8, -0.7], "rev-vdW-DF2": [-8.9, -3.6, -0.1, 2.4], "optB88-vdW": [-12.4, -6.4, -2.4, 0.4], "HSE06-D3(BJ)": [-14.2, -8.0, -3.7, -0.7], "ωB97M-V": [-15.5, -9.0, -4.6, -1.4], "spread": [6.6, 5.4, 4.5, 3.8]}}]}, "notes_on_the_results": {"doubts": ["The layer is crowded, in that its weakest molecule gains 0.4 eV less than a lone one in r²SCAN+rVV10. Any one molecule's loss can relieve that, so a fast loss may only thin the layer."]}, "run_times": ["r²SCAN+rVV10 relaxation, with the learned potential PET-MAD choosing the steps, 2 runs (138 to 153 atoms): 49 to 117 s each on 16 vCPUs (AMD EPYC).", "r²SCAN+rVV10 single point, with a search for lower electronic states, 6 runs (138 to 153 atoms): 62 to 169 s each on 16 vCPUs (AMD EPYC, Intel Xeon).", "search for the step's paths with the learned potential PET-MAD and D3(BJ) (153 atoms): 2,040 s on 32 vCPUs (Intel Xeon).", "r²SCAN+rVV10 search for saddles and their ends in the DFT code, with the learned potential PET-MAD choosing the steps (153 atoms): 345 s on 16 vCPUs (AMD EPYC).", "r²SCAN+rVV10 relaxation of a molecule in the DFT code, with the learned potential PET-MAD choosing the steps (15 atoms): 32 s on 8 vCPUs (AMD EPYC).", "r²SCAN+rVV10 single point of a molecule in the DFT code, with a search for lower electronic states (15 atoms): 30 s on 8 vCPUs (AMD EPYC).", "rev-vdW-DF2 single point of a molecule in the DFT code, with a search for lower electronic states (15 atoms): 24 s on 8 vCPUs (AMD EPYC).", "optB88-vdW single point of a molecule in the DFT code, with a search for lower electronic states (15 atoms): 23 s on 8 vCPUs (AMD EPYC).", "HSE06-D3(BJ) single point of a molecule in the DFT code, with a search for lower electronic states (15 atoms): 30 s on 8 vCPUs (AMD EPYC).", "ωB97M-V single point of a molecule in the DFT code, with a search for lower electronic states (15 atoms): 94 s on 8 vCPUs (AMD EPYC).", "rev-vdW-DF2 single point, with a search for lower electronic states (153 atoms): 43 s on 16 vCPUs (AMD EPYC).", "optB88-vdW single point, with a search for lower electronic states (153 atoms): 174 s on 16 vCPUs (Intel Xeon).", "HSE06-D3(BJ) single point, with a search for lower electronic states (153 atoms): 225 s on 16 vCPUs (AMD EPYC).", "ωB97M-V single point, with a search for lower electronic states (153 atoms): 1,331 s on 16 vCPUs (Intel Xeon).", "rev-vdW-DF2 single points on 3 structures in the DFT code, with a search for lower electronic states (153 atoms): 273 s on 16 vCPUs (Intel Xeon).", "optB88-vdW single points on 3 structures in the DFT code, with a search for lower electronic states (153 atoms): 205 s on 16 vCPUs (Intel Xeon).", "HSE06-D3(BJ) single points on 3 structures in the DFT code, with a search for lower electronic states (153 atoms): 695 s on 16 vCPUs (AMD EPYC).", "ωB97M-V single points on 3 structures in the DFT code, with a search for lower electronic states (153 atoms): 2,229 s on 16 vCPUs (AMD EPYC).", "r²SCAN+rVV10 force constants by finite differences in the DFT code, 11 runs (138 to 153 atoms): 177 to 1,833 s each on 16 vCPUs (AMD EPYC, Intel Xeon).", "r²SCAN+rVV10 force constants by finite differences in the DFT code (15 atoms): 404 s on 8 vCPUs (AMD EPYC)."]}